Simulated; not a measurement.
{"formula": "BiMgCoO5", "space_group": "P2_1/c", "property": "band gap", "method": {"name": "HSE06, without phonons or spin–orbit coupling, but for the values that name the coupling", "program": "dft", "known_error": "In our tests on 44 magnetic insulators of 3d metals, HSE06 missed the measured gap, mostly an edge of absorption, by 0.7 eV on average, and was usually too wide."}, "notes": ["That is with the moments along c, and is only an estimate, since a magnet's band edges may be other states in the two methods.", "Coordinates of k are in the reciprocal axes of the conventional cell.", "The remaining notes are on the crystal's structure and ground state.", "r²SCAN+U can choose the wrong magnetic order, or give one to a crystal that really has none."], "structure": {"cell": {"a": 5.273, "b": 10.361, "c": 8.253, "beta": 110.11}, "sites": [["Bi", "4e", 0.0328, 0.1061, 0.1564], ["Mg", "4e", 0.463, 0.0894, 0.8323], ["Co", "4e", 0.137, 0.6162, 0.948], ["O", "4e", 0.1844, 0.2084, 0.6865], ["O", "4e", 0.1574, 0.5534, 0.1629], ["O", "4e", 0.2428, 0.042, 0.9908], ["O", "4e", 0.3025, 0.5338, 0.8118], ["O", "4e", 0.2925, 0.718, 0.5022]], "relaxed_in": "r²SCAN+U (U = 2.3 eV on Co)", "starting_structure": "a calculated one from the Materials Project"}, "values": {"band_gap_eV": 2.22, "gap_type": "indirect", "valence_top_at": "zone-boundary point k = (0.5, 0, −0.5)", "conduction_bottom_at": "Γ", "least_direct_gap_eV": 2.35, "least_direct_gap_at": "Γ", "band_gap_with_spin_orbit_eV": 2.24, "sizes_of_the_largest_moments_within_atomic_spheres_μB": {"Co": 2.96, "O": 0.22}}, "ground_state": {"method": "r²SCAN+U", "program": "dft", "energy_above_hull_meV_per_atom": 121, "band_gap_eV": 1.18, "band_gap_with_spin_orbit_eV": 1.21, "magnetic_order": "antiferromagnetic", "kind_of_order_is_decided_in_this_method": false}, "notes_on_the_results": {"notes": ["The gap with spin–orbit coupling is HSE06's, plus the 0.02 eV that the coupling adds to the gap in r²SCAN+U on this structure."]}, "run_times": {"this_property": ["HSE06 single point with band energies (32 atoms, 24 k-points, bands at 4 k-points, spin-polarised): 1.7 min on 16 vCPUs (AMD EPYC)."]}}